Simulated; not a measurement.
{"formula": "C10H16O4", "space_group": "P2_1", "property": "band gap", "method": {"name": "HSE06, without phonons or spin–orbit coupling, but for the values that name the coupling", "program": "dft", "known_error": "In our tests on crystals of molecules or rare-gas atoms, HSE06's gap was 2 to 4.6 eV narrower than our G₀W₀'s and 3.8 narrower than one measured band gap, though 0.3 above one edge of absorption."}, "notes": ["HSE06's band edges were sought on its k-mesh, at points where the ground state's bands lie at or near their edges, and where its own levels pointed to a narrower gap. So a place that symmetry doesn't fix is usually taken from those bands, and is only rough.", "Coordinates of k are in the reciprocal axes of the conventional cell."], "structure": {"cell": {"a": 5.599, "b": 14.617, "c": 6.289, "beta": 112.43}, "sites": [["C", "2a", 0.0034, 0, 0.5063], ["C", "2a", 0.0928, 0.2295, 0.2053], ["C", "2a", 0.1095, 0.3227, 0.0987], ["C", "2a", 0.1674, 0.9532, 0.3999], ["C", "2a", 0.1891, 0.8257, 0.0243], ["C", "2a", 0.2077, 0.7293, 0.9251], ["C", "2a", 0.2616, 0.7105, 0.3211], ["C", "2a", 0.2867, 0.5657, 0.0977], ["C", "2a", 0.2893, 0.8123, 0.2858], ["C", "2a", 0.3388, 0.6675, 0.1355], ["H", "2a", -0.0016, 0.0732, 0.474], ["H", "2a", 0.09, 0.9896, 0.6924], ["H", "2a", 0.0606, 0.6948, 0.2908], ["H", "2a", 0.0821, 0.5497, 0.044], ["H", "2a", 0.1468, 0.2318, 0.3917], ["H", "2a", 0.1913, 0.4715, 0.5567], ["H", "2a", 0.1955, 0.3775, 0.2219], ["H", "2a", 0.2105, 0.3189, 0.9806], ["H", "2a", 0.2591, 0.1059, 0.2399], ["H", "2a", 0.2849, 0.8822, 0.976], ["H", "2a", 0.3106, 0.7254, 0.809], ["H", "2a", 0.3547, 0.5411, -0.0339], ["H", "2a", 0.3368, 0.1707, 0.9168], ["H", "2a", 0.3847, 0.6868, 0.4925], ["H", "2a", 0.3935, 0.5297, 0.2578], ["H", "2a", 0.49, 0.8344, 0.3664], ["O", "2a", 0.141, 0.8629, 0.3938], ["O", "2a", 0.243, 0.1622, 0.151], ["O", "2a", 0.3149, 0.9924, 0.3284], ["O", "2a", 0.3875, 0.1827, 0.7866]], "relaxed_in": "r²SCAN+rVV10", "starting_structure": "a measured one from the Crystallography Open Database"}, "values": {"band_gap_eV": 5.97, "gap_type": "indirect", "valence_top_at": "near k = (0.3, 0, 0.3)", "conduction_bottom_at": "zone-boundary point k = (0.5, 0, −0.5)", "least_direct_gap_eV": 6.03, "least_direct_gap_at": "zone-boundary point k = (0.5, 0, −0.5)", "band_gap_with_spin_orbit_eV": 5.97}, "ground_state": {"method": "r²SCAN+rVV10", "program": "dft", "energy_above_hull_meV_per_atom": 163, "band_gap_eV": 4.7, "magnetic_order": "none"}, "notes_on_the_results": {"notes": ["Spin–orbit coupling doesn't change the gap in r²SCAN on this structure, and so is taken not to change HSE06's.", "The remaining notes are on the crystal's structure and ground state.", "Its volume ends 7% smaller than in the measured structure from which it began. The calculation leaves out thermal and zero-point expansion."]}, "run_times": {"this_property": ["HSE06 single point with band energies (60 atoms, 12 k-points, bands at 7 k-points): 46 s on 16 vCPUs (Intel Xeon).", "r²SCAN single point, 2 runs (60 atoms): 14 s (20 k-points) and 15 s (96 k-points) on 16 vCPUs.", "r²SCAN single point with band energies, 2 runs (60 atoms, 20 k-points): 12 s (bands at 15 k-points) and 18 s (bands at 66 k-points) on 16 vCPUs.", "r²SCAN+SOC single point with band energies (60 atoms, 20 k-points, with a search for the band edges over many further k-points): 2.4 min on 16 vCPUs (Intel Xeon).", "Together these used 66 vCPU-minutes.", "Of these, the runs added for a study of the band edges with spin–orbit coupling (methods run: r²SCAN, r²SCAN+SOC) used 54 vCPU-minutes.", "A calculation may also rest on runs that weren't added for it."]}}